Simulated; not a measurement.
{"formula": "HfSe", "space_group": "I4_1md", "property": "Bader charges", "method": {"name": "r²SCAN, with Bader's analysis of the density", "program": "our DFT code", "known_error": "In our tests on over 100 crystals, our DFT code's and VASP's mean charges of an element differed by 0.01 e in the median, and by about 0.3 e at most, in perchlorates, where our DFT code's match a calculation with all the electrons."}, "notes": ["A Bader charge is not an oxidation state: in a salt it's usually smaller, and in an alloy it also counts how the atoms share the space.", "Our own script averages the atoms' charges, and gives any maximum of the density on a bond between two like atoms of a non-metal or metalloid to those atoms.", "Electrons between the atoms, as in an electride, count as an atom's unless the density has a maximum there.", "The values leave out spin–orbit coupling."], "caution": "The crystal's structure or ground state is in some doubt; see the notes after the results.", "values": {"mean_charges_e": {"Hf": 1.37, "Se": -1.37}, "mean_basin_volumes_Å3": {"Hf": 16.0, "Se": 22.7}}, "structure": {"cell": {"a": 3.551, "c": 12.279}, "sites": [["Hf", "4a", 0, 0, 0], ["Se", "4a", 0, 0, 0.417]], "relaxed_in": "r²SCAN", "starting_structure": "a calculated one from the Alexandria database"}, "ground_state": {"method": "r²SCAN", "program": "our DFT code", "energy_above_hull_meV_per_atom": 30, "magnetic_order": "none"}, "notes_on_the_results": {"notes": ["The remaining notes are on the crystal's structure and ground state.", "The crystal lies 30 meV per atom above another structure of this formula, one built by analogy with a form of ZrSe, in space group P-6m2.", "The ground state's bands, in r²SCAN, touch or overlap only slightly, and that functional can close a real gap."]}, "run_times": {"this_property": ["Our DFT code, r²SCAN single point with Bader charges (4 atoms, 512 k-points): 12 s on 4 vCPUs (AMD EPYC)."]}}